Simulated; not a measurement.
{"formula": "CaAlF5", "space_group": "C2/c", "property": "surface energy and band edges", "of": {"face": "(1 1 -2)", "termination": "F, with F at 0.28 Å and F at 0.71 Å beneath it as cut"}, "method": {"name": "r²SCAN on a slab, with HSE06 for the band edges that are marked so", "program": "dft", "known_error": "In our tests on ten faces, ionisation energies were on average 0.4 eV off in HSE06 and 0.8 in r²SCAN, and up to 1.1 and 1.7 too low (MgO), and seven faces' affinities 0.3 and 0.4 eV off on average, and up to 0.9 and 1.2; the surface energy is untested."}, "notes": ["The band edges are the crystal's own, and leave out the face's states in the gap.", "The cut breaks 6.9 Ca–F (2.29 to 2.34 Å) and 3.5 Al–F (1.87 Å) bonds per nm², for the two new faces together.", "The slab is bare and stoichiometric. A learned potential (PET-OMat) chose its cut and starting positions, from which r²SCAN relaxed it, with its middle held. A reconstruction may have been missed.", "The remaining notes are on the crystal's structure and ground state.", "The gap of a halide in r²SCAN is typically 25 to 35% too narrow, by our tests."], "caution": "Some of these results are doubtful; see the notes after them.", "structure": {"cell": {"a": 8.722, "b": 6.311, "c": 7.324, "beta": 114.95}, "sites": [["Ca", "4e", 0, 0.4553, 0.25], ["Al", "4a", 0, 0, 0], ["F", "4e", 0, 0.0598, 0.25], ["F", "8f", 0.0123, 0.2836, 0.9725], ["F", "8f", 0.2219, 0.0188, 0.6139]], "relaxed_in": "r²SCAN", "starting_structure": "a measured one from the Crystallography Open Database", "slab": {"atoms": 84, "thickness_A": 19.0, "surface_cell": {"a": 5.38, "b": 10.75, "gamma": 85.4}}}, "values": {"surface_energy_J_per_m2": 0.51, "ionisation_energy_eV": 9.38, "electron_affinity_eV": 1.17, "ionisation_energy_hse06_eV": 10.51, "electron_affinity_hse06_eV": 0.88, "gap_at_face_eV": 7.43, "filled_surface_states_above_valence_top_eV": 0.54, "empty_surface_states_below_conduction_bottom_eV": 0.24, "tensile_surface_stress_averaged_over_directions_N_per_m": 1.0, "outer_atoms_move_out_from_slab_middle_A": {"F": -0.09}}, "ground_state": {"method": "r²SCAN", "program": "dft", "energy_above_hull_meV_per_atom": 5, "magnetic_order": "none"}, "notes_on_the_results": {"notes": ["The lowest of the face's empty states lies only 1.41 eV under the vacuum level, and so may reach well outside the face.", "The gap is wider than any in our tests, so the band edges may be off by more than in those."]}, "run_times": {"this_property": ["The learned potential PET-OMat, first guess at the structure, which DFT may not use (14 atoms): 13 s on 4 vCPUs (Intel Xeon).", "The learned potential PET-OMat, screening and relaxations of candidate slabs, 3 runs (at most 128 atoms): from 76 s (1 face) to 8.4 min (15 faces) on 16 vCPUs (Intel Xeon), summing to 12 min.", "r²SCAN relaxation in a fixed cell, 7 runs (cell with vacuum): from 30 s (56 atoms, 6 k-points, 5 steps) to 1.8 min (126 atoms, 6 k-points, 5 steps) on 16 vCPUs, summing to 5.9 min.", "r²SCAN single point, 11 runs (cell with vacuum): from 11 s (42 atoms, 6 k-points) to 2.2 min (84 atoms, 8 k-points) on 16 vCPUs, summing to 7.1 min.", "r²SCAN single point, 3 runs (14 atoms): from 9 s (60 k-points) to 20 s (112 k-points) on 4 vCPUs (AMD EPYC), summing to 39 s.", "r²SCAN single point with band energies, 3 runs (cell with vacuum): from 1.8 min (84 atoms, 8 k-points, bands at 22 k-points) to 4.8 min (126 atoms, 8 k-points, bands at 14 k-points) on 16 vCPUs (Intel Xeon), summing to 9.0 min.", "r²SCAN single point with band energies, 2 runs (14 atoms, bands at 1 k-point): 6 s (32 k-points) and 6 s (45 k-points) on 4 vCPUs (AMD EPYC).", "HSE06 single point with band energies (14 atoms, 32 k-points, bands at 2 k-points): 7 s on 16 vCPUs (AMD EPYC).", "HSE06 single point, 3 runs (cell with vacuum): from 63 s (42 atoms, 6 k-points) to 2.7 min (56 atoms, 6 k-points) on 16 vCPUs (Intel Xeon), summing to 5.5 min.", "Together these used 11 vCPU-hours.", "These runs were for 4 cuts of its faces together."]}}